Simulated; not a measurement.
{"material": "amorphous Hf₀.₉B₀.₁O₁.₉₅ on monolayer MoS₂", "family": "amorphous insulators on monolayer channels", "design": {"channel": "MoS2", "host": "Hf", "guest": "B", "share": 0.1, "nitrogen": 0}, "what": "one periodic stack of amorphous Hf₀.₉B₀.₁O₁.₉₅ and monolayer MoS₂, with two interfaces", "formula": "Hf34Mo12B4H8O78S24", "method": "A stack is periodic, with one perfect trigonal prismatic sheet of 12 formula units between the two faces of a film of the insulator. The film was melted and quenched alone by the learned potential PET-MAD, with every mass set to 25 u, and four hydrogens on each face, which extra anions balance (two H₂O in an oxide). Restraints kept it within 21 Å, the anions apart, and each hydrogen on an anion near its face. That potential, with D3's dispersion, laid the sheet on the film and set the stack's height. Then r²SCAN+rVV10 relaxed its atoms for up to about eight steps at Γ, and r²SCAN at one other k-point lined up the sheet and the film's middle by the potentials at their atoms. The insulator's edges are medians over 6 cells of the glass alone, which PET-MAD quenched and r²SCAN relaxed. They are from PBE0 with 1/ε∞ of exact exchange, in one snapshot of PET-MAD's zero-point and 300 K vibrations. The sheet is cut from the 2H crystal, as r²SCAN+rVV10 relaxes that. Its edges are the free sheet's in HSE06, each moved as spin–orbit coupling moves r²SCAN's. The code is our DFT code, but for the crystal, the spin–orbit shifts and the glass's ε∞, which are VASP's.", "check_against_measurements": {"summary": "This method failed its check, against 20 barriers for holes by photoemission on MoS₂ and WS₂ of one or more layers. A change of insulator was 1.31 eV off (root mean square), where 0.5 was allowed and predicting no change gives 1.28. The values were 1.0 eV off, and the worst, one each of TiO₂ and ZnO, 2.5 eV. Three changes of channel on silica were 0.95 eV off, against 0.57. Six conduction edges by internal photoemission were from 0.4 eV too low to 1.4 eV too high. These figures are from before hydrogen was tethered to the anions in the melt. The channel's gap, which the barrier for electrons subtracts, is unchecked, as are the density, the permittivity and the bonds.", "properties": {}}, "caveats": ["The barriers rest on the dipoles of the film's faces, which the potential and the assumed amount of hydrogen set, and the standard errors leave that out. The potential feels no long-range field, and nothing keeps a film unpolarised. So a stack's barriers are for the film's middle, between faces whose own can differ by 2 eV. An insulator that is grown on a sheet may meet it quite differently, and its screening of the sheet's gap isn't included.", "A stack has a gap if r²SCAN gives it over 0.3 eV at its one k-point. The others are averaged in, and the mean is unsound if they are the majority.", "By our own rule, a cell is partly crystallised if its cations' strongest Bragg peak is over half a perfect crystal's. Glassy ones have 0.15 to 0.4 of it, and some lie between.", "The hybrid's gaps of these glasses can miss those of real films by about 2 eV either way. Silica's is 9.9 eV against a measured 8.9 (Afanas'ev and Stesmans, 2000).", "The quick quench leaves defects in some films, such as molecules of water, or silicon with under four anions."], "against_photoemission": "This very pair wasn't compared. In the check's HfO₂ on multilayer MoS₂, the barrier for holes is 0.19 eV above the median of 2 series of measurements (whose values span 0.2 eV). This design may miss by another amount.", "this_stack": {"electron_barrier_ev": 1.745, "hole_barrier_ev": 2.438, "r2scan_gap_at_one_k_point_ev": 2.13}, "mean_of_all_stacks": {"electron_barrier_ev": 2.226, "hole_barrier_ev": 1.955, "percent_with_a_gap": 100.0}, "partly_crystallised": false, "strongest_bragg_peak_of_the_cations": 0.284, "closest_pair_across_without_hydrogen": {"atoms": "S–O", "angstrom": 3.05}, "hydrogens_on_no_anion": 0, "oxygens_with_two_or_more_hydrogens": 1, "quench_ps": 13.8, "structure_from_learned_potential": {"lattice_angstrom": [[11.0, 0.0, 0.0], [-5.5, 9.526, 0.0], [0.0, 0.0, 25.336]], "sites_fractional": [["Mo", 0.16, 0.6489, 0.0586], ["S", 0.827, 0.3167, 0.9969], ["S", 0.8279, 0.3165, 0.1196], ["Mo", 0.3281, 0.9831, 0.0582], ["S", 0.9941, 0.649, 0.9972], ["S", 0.9939, 0.6498, 0.1197], ["Mo", 0.161, 0.1491, 0.057], ["S", 0.8277, 0.8153, 0.9966], ["S", 0.8279, 0.817, 0.1192], ["Mo", 0.3277, 0.4836, 0.0577], ["S", 0.9942, 0.1498, 0.9957], ["S", 0.9947, 0.1478, 0.1179], ["Mo", 0.4951, 0.8163, 0.0584], ["S", 0.161, 0.4837, 0.9968], ["S", 0.1613, 0.4828, 0.1193], ["Mo", 0.4947, 0.3161, 0.0583], ["S", 0.161, 0.9814, 0.9964], ["S", 0.1607, 0.9835, 0.1191], ["Mo", 0.6602, 0.6491, 0.0582], ["S", 0.3289, 0.3173, 0.9964], ["S", 0.3265, 0.316, 0.1189], ["Mo", 0.8272, 0.9826, 0.0573], ["S", 0.4946, 0.6502, 0.9968], ["S", 0.4932, 0.6492, 0.1193], ["Mo", 0.661, 0.1499, 0.0583], ["S", 0.3275, 0.8149, 0.998], ["S", 0.3279, 0.8166, 0.1196], ["Mo", 0.8277, 0.4828, 0.0585], ["S", 0.495, 0.1501, 0.9969], ["S", 0.4944, 0.1497, 0.1198], ["Mo", 0.9944, 0.8155, 0.0581], ["S", 0.6615, 0.4827, 0.9969], ["S", 0.6609, 0.483, 0.1199], ["Mo", 0.9941, 0.316, 0.0578], ["S", 0.6603, 0.9835, 0.9967], ["S", 0.662, 0.9838, 0.1194], ["O", 0.7097, 0.7422, 0.6733], ["O", 0.8921, 0.6634, 0.4853], ["O", 0.4868, 0.7549, 0.6224], ["O", 0.709, 0.4449, 0.7703], ["O", 0.3305, 0.3493, 0.3805], ["Hf", 0.7608, 0.1748, 0.5343], ["Hf", 0.2855, 0.6357, 0.3271], ["B", 0.9262, 0.4473, 0.427], ["O", 0.8093, 0.638, 0.2854], ["Hf", 0.5242, 0.2658, 0.743], ["O", 0.1412, 0.2647, 0.456], ["Hf", 0.7043, 0.8918, 0.6253], ["O", 0.7415, 0.1123, 0.2939], ["O", 0.1302, 0.0187, 0.3984], ["O", 0.9289, 0.0486, 0.7622], ["Hf", 0.8344, 0.1178, 0.7196], ["O", 0.4384, 0.5499, 0.3244], ["O", 0.1569, 0.9123, 0.7972], ["Hf", 0.3683, 0.4266, 0.6637], ["O", 0.8359, 0.3654, 0.4771], ["O", 0.3656, 0.586, 0.7053], ["O", 0.8214, 0.2553, 0.7668], ["O", 0.9955, 0.1583, 0.3504], ["Hf", 0.9304, 0.5919, 0.3256], ["O", 0.8405, 0.6035, 0.69], ["O", 0.5692, 0.1424, 0.7949], ["O", 0.5204, 0.2573, 0.5744], ["O", 0.4953, 0.433, 0.7225], ["O", 0.1431, 0.7518, 0.5144], ["O", 0.6461, 0.7136, 0.4075], ["O", 0.1355, 0.6809, 0.3137], ["O", 0.4439, 0.1884, 0.4134], ["Hf", 0.3071, 0.1215, 0.5604], ["Hf", 0.9154, 0.9857, 0.529], ["O", 0.8868, 0.3497, 0.5831], ["O", 0.1546, 0.9584, 0.6062], ["O", 0.4709, 0.8124, 0.3289], ["Hf", 0.2075, 0.8084, 0.5921], ["Hf", 0.659, 0.6724, 0.3088], ["Hf", 0.3663, 0.9985, 0.8154], ["O", 0.1481, 0.4238, 0.3106], ["Hf", 0.1411, 0.7995, 0.7313], ["O", 0.8979, 0.0538, 0.6506], ["O", 0.5683, 0.5126, 0.6196], ["O", 0.1922, 0.2297, 0.7105], ["O", 0.6096, 0.4098, 0.4676], ["O", 0.9513, 0.3551, 0.3973], ["Hf", 0.5893, 0.7732, 0.4733], ["O", 0.3418, 0.5137, 0.5901], ["O", 0.1193, 0.1538, 0.8451], ["O", 0.2454, 0.8238, 0.4165], ["O", 0.0807, 0.9416, 0.705], ["O", 0.3736, 0.9621, 0.8877], ["O", 0.6735, 0.3067, 0.6819], ["O", 0.7054, 0.9305, 0.5368], ["O", 0.8165, 0.47, 0.3954], ["O", 0.6809, 0.083, 0.6063], ["B", 0.3786, 0.6533, 0.59], ["Hf", 0.5501, 0.1495, 0.6317], ["O", 0.7573, 0.9795, 0.4187], ["O", 0.0821, 0.3217, 0.61], ["O", 0.8814, 0.4175, 0.2896], ["O", 0.4018, 0.6025, 0.485], ["Hf", 0.2545, 0.6588, 0.473], ["Hf", 0.8595, 0.4299, 0.7267], ["O", 0.8501, 0.8406, 0.5882], ["O", 0.3513, 0.1705, 0.7909], ["Hf", 0.7999, 0.6469, 0.6177], ["O", 0.9283, 0.3185, 0.6751], ["Hf", 0.6527, 0.9722, 0.3481], ["Hf", 0.0683, 0.8153, 0.4454], ["Hf", 0.1275, 0.3483, 0.3861], ["O", 0.2648, 0.0265, 0.486], ["Hf", 0.9347, 0.273, 0.2895], ["B", 0.45, 0.4556, 0.3567], ["O", 0.7551, 0.4996, 0.5619], ["O", 0.7356, 0.7429, 0.7908], ["O", 0.5812, 0.0828, 0.388], ["O", 0.5968, 0.1391, 0.4878], ["Hf", 0.7295, 0.6004, 0.4339], ["Hf", 0.6903, 0.6098, 0.7344], ["O", 0.9174, 0.7458, 0.3852], ["O", 0.2481, 0.5662, 0.3998], ["O", 0.9963, 0.6588, 0.6003], ["O", 0.5956, 0.6874, 0.2388], ["Hf", 0.4172, 0.9941, 0.4412], ["O", 0.9414, 0.9119, 0.4645], ["Hf", 0.1311, 0.0896, 0.7749], ["O", 0.9854, 0.2569, 0.2182], ["O", 0.3003, 0.2446, 0.6226], ["Hf", 0.951, 0.5435, 0.529], ["O", 0.346, 0.3042, 0.5148], ["Hf", 0.2731, 0.1896, 0.4364], ["O", 0.6524, 0.6464, 0.5075], ["Hf", 0.9175, 0.9643, 0.3848], ["O", 0.1126, 0.4801, 0.5156], ["O", 0.037, 0.581, 0.4419], ["O", 0.6359, 0.9459, 0.6996], ["O", 0.5933, 0.2663, 0.2472], ["O", 0.3066, 0.702, 0.563], ["O", 0.5859, 0.481, 0.3629], ["O", 0.4554, 0.8502, 0.4707], ["Hf", 0.1653, 0.3368, 0.5354], ["Hf", 0.4235, 0.7819, 0.702], ["B", 0.9672, 0.3311, 0.6224], ["O", 0.9347, 0.1779, 0.5185], ["O", 0.0336, 0.6036, 0.7492], ["O", 0.3415, 0.8426, 0.7635], ["Hf", 0.5528, 0.4491, 0.5423], ["O", 0.4245, 0.0975, 0.6934], ["Hf", 0.1008, 0.0861, 0.65], ["O", 0.1059, 0.1203, 0.5584], ["O", 0.7795, 0.8798, 0.3247], ["O", 0.2548, 0.778, 0.668], ["Hf", 0.653, 0.2794, 0.4253], ["O", 0.3907, 0.995, 0.5832], ["H", 0.073, 0.3255, 0.2029], ["H", 0.6109, 0.1917, 0.2569], ["H", 0.6825, 0.3488, 0.2547], ["H", 0.6608, 0.7259, 0.21], ["H", 0.1881, 0.1904, 0.8726], ["H", 0.7944, 0.8443, 0.7892], ["H", 0.3571, 0.9136, 0.9208], ["H", 0.6735, 0.1799, 0.7937]]}, "structure_after_r2scan": {"lattice_angstrom": [[11.0, 0.0, 0.0], [-5.5, 9.526, 0.0], [0.0, 0.0, 25.336]], "sites_fractional": [["Mo", 0.1538, 0.6046, 0.0576], ["S", 0.8202, 0.2708, 0.9961], ["S", 0.8213, 0.2712, 0.1195], ["Mo", 0.3213, 0.9385, 0.0578], ["S", 0.9871, 0.6043, 0.9961], ["S", 0.9876, 0.6044, 0.1196], ["Mo", 0.1542, 0.1043, 0.0573], ["S", 0.8213, 0.7709, 0.9959], ["S", 0.8206, 0.7711, 0.1193], ["Mo", 0.3214, 0.4378, 0.0571], ["S", 0.9875, 0.1043, 0.9956], ["S", 0.9875, 0.1034, 0.1187], ["Mo", 0.4879, 0.7711, 0.0575], ["S", 0.1538, 0.4377, 0.9958], ["S", 0.1551, 0.4381, 0.1185], ["Mo", 0.488, 0.2714, 0.0582], ["S", 0.1541, 0.9374, 0.996], ["S", 0.1544, 0.9383, 0.1193], ["Mo", 0.6543, 0.6043, 0.0575], ["S", 0.3217, 0.2709, 0.9958], ["S", 0.3204, 0.2712, 0.1192], ["Mo", 0.821, 0.9376, 0.0573], ["S", 0.4881, 0.6047, 0.9956], ["S", 0.4872, 0.6037, 0.1189], ["Mo", 0.6544, 0.1047, 0.0582], ["S", 0.3209, 0.7712, 0.9963], ["S", 0.3212, 0.7713, 0.1193], ["Mo", 0.8208, 0.4376, 0.0579], ["S", 0.489, 0.106, 0.9967], ["S", 0.4874, 0.1044, 0.1198], ["Mo", 0.9877, 0.7711, 0.0578], ["S", 0.6543, 0.4373, 0.9962], ["S", 0.6545, 0.4385, 0.1196], ["Mo", 0.9871, 0.2705, 0.0574], ["S", 0.6542, 0.9384, 0.9961], ["S", 0.6545, 0.9372, 0.1195], ["O", 0.7117, 0.7553, 0.6736], ["O", 0.8956, 0.6788, 0.4857], ["O", 0.4886, 0.7691, 0.6231], ["O", 0.7088, 0.4569, 0.7705], ["O", 0.3322, 0.3633, 0.3817], ["Hf", 0.7642, 0.1897, 0.5346], ["Hf", 0.2876, 0.6499, 0.3274], ["B", 0.9291, 0.4619, 0.4279], ["O", 0.8083, 0.6514, 0.2871], ["Hf", 0.5266, 0.2767, 0.7437], ["O", 0.1432, 0.2788, 0.4568], ["Hf", 0.7061, 0.9043, 0.6255], ["O", 0.7465, 0.1267, 0.2943], ["O", 0.1343, 0.0335, 0.3992], ["O", 0.9286, 0.0604, 0.7616], ["Hf", 0.8351, 0.131, 0.7194], ["O", 0.4392, 0.5634, 0.3254], ["O", 0.1523, 0.9231, 0.7975], ["Hf", 0.3626, 0.4361, 0.6658], ["O", 0.8395, 0.3806, 0.4778], ["O", 0.3686, 0.602, 0.7062], ["O", 0.8187, 0.2664, 0.7666], ["O", 0.9997, 0.1745, 0.3511], ["Hf", 0.9297, 0.602, 0.3256], ["O", 0.8433, 0.6195, 0.6914], ["O", 0.5655, 0.1537, 0.7986], ["O", 0.5248, 0.2723, 0.5743], ["O", 0.494, 0.4412, 0.7218], ["O", 0.1462, 0.7669, 0.5148], ["O", 0.6497, 0.73, 0.4073], ["O", 0.1354, 0.6924, 0.3152], ["O", 0.447, 0.2034, 0.4138], ["Hf", 0.3113, 0.1358, 0.561], ["Hf", 0.9191, 0.0012, 0.5296], ["O", 0.8897, 0.3639, 0.5836], ["O", 0.1553, 0.9714, 0.6053], ["O", 0.4747, 0.8267, 0.3312], ["Hf", 0.2099, 0.8226, 0.5924], ["Hf", 0.6602, 0.689, 0.3099], ["Hf", 0.3606, 0.0068, 0.8162], ["O", 0.1505, 0.4381, 0.3115], ["Hf", 0.1407, 0.8117, 0.7314], ["O", 0.8993, 0.0678, 0.6503], ["O", 0.5727, 0.529, 0.6198], ["O", 0.1906, 0.2468, 0.7101], ["O", 0.6134, 0.4242, 0.4684], ["O", 0.9531, 0.3692, 0.398], ["Hf", 0.5913, 0.7868, 0.4737], ["O", 0.3433, 0.5271, 0.5915], ["O", 0.1251, 0.168, 0.8442], ["O", 0.2487, 0.8384, 0.4169], ["O", 0.0877, 0.9608, 0.7045], ["O", 0.3612, 0.9533, 0.8869], ["O", 0.6767, 0.3258, 0.6811], ["O", 0.7084, 0.9453, 0.5364], ["O", 0.8187, 0.4842, 0.3959], ["O", 0.6855, 0.0981, 0.6068], ["B", 0.3803, 0.6668, 0.5909], ["Hf", 0.5559, 0.1656, 0.6319], ["O", 0.7632, 0.9973, 0.4192], ["O", 0.0847, 0.3344, 0.6109], ["O", 0.8856, 0.43, 0.2891], ["O", 0.4032, 0.6147, 0.4858], ["Hf", 0.2571, 0.6734, 0.4734], ["Hf", 0.8605, 0.4429, 0.7276], ["O", 0.8516, 0.8542, 0.5882], ["O", 0.3496, 0.1793, 0.7881], ["Hf", 0.8027, 0.6614, 0.6186], ["O", 0.93, 0.3332, 0.6754], ["Hf", 0.6574, 0.9879, 0.3486], ["Hf", 0.0723, 0.8304, 0.4456], ["Hf", 0.1303, 0.364, 0.3873], ["O", 0.2697, 0.0414, 0.4865], ["Hf", 0.9411, 0.2856, 0.2891], ["B", 0.4512, 0.4696, 0.3576], ["O", 0.7589, 0.5159, 0.5621], ["O", 0.7205, 0.7505, 0.7904], ["O", 0.5853, 0.0987, 0.3881], ["O", 0.6, 0.1527, 0.488], ["Hf", 0.7328, 0.6158, 0.4345], ["Hf", 0.687, 0.6198, 0.7341], ["O", 0.9202, 0.7607, 0.3861], ["O", 0.2512, 0.5809, 0.4003], ["O", 0.9991, 0.6736, 0.6012], ["O", 0.5947, 0.711, 0.2412], ["Hf", 0.4213, 0.0089, 0.4409], ["O", 0.9462, 0.9282, 0.4654], ["Hf", 0.1312, 0.1023, 0.7747], ["O", 0.9893, 0.2575, 0.2192], ["O", 0.3047, 0.2574, 0.6235], ["Hf", 0.9534, 0.5591, 0.5296], ["O", 0.3493, 0.3186, 0.5153], ["Hf", 0.2766, 0.2045, 0.4374], ["O", 0.6558, 0.6614, 0.507], ["Hf", 0.922, 0.9799, 0.3855], ["O", 0.1153, 0.4951, 0.5166], ["O", 0.0397, 0.5955, 0.4423], ["O", 0.6371, 0.9592, 0.6997], ["O", 0.6287, 0.2652, 0.2259], ["O", 0.3095, 0.7164, 0.5635], ["O", 0.5872, 0.4953, 0.3642], ["O", 0.4574, 0.8638, 0.4711], ["Hf", 0.1692, 0.353, 0.5357], ["Hf", 0.4245, 0.7968, 0.7022], ["B", 0.9697, 0.3449, 0.6228], ["O", 0.9383, 0.1931, 0.5198], ["O", 0.036, 0.6166, 0.7499], ["O", 0.3401, 0.8568, 0.7635], ["Hf", 0.5565, 0.4638, 0.5432], ["O", 0.4325, 0.1076, 0.6942], ["Hf", 0.1028, 0.1017, 0.6491], ["O", 0.11, 0.1358, 0.5588], ["O", 0.7842, 0.8956, 0.3256], ["O", 0.2539, 0.7898, 0.6683], ["Hf", 0.6558, 0.2938, 0.4261], ["O", 0.3935, 0.0099, 0.5849], ["H", 0.0708, 0.3191, 0.1987], ["H", 0.6395, 0.1922, 0.2426], ["H", 0.706, 0.3491, 0.241], ["H", 0.655, 0.7592, 0.2119], ["H", 0.154, 0.2007, 0.8794], ["H", 0.7833, 0.851, 0.7917], ["H", 0.3373, 0.9002, 0.919], ["H", 0.6677, 0.1858, 0.7981]]}, "definitions": "The barrier for holes is the channel's valence edge less the insulator's, and that for electrons is the insulator's conduction edge less the channel's. By our own rule, the glass's valence edge passes over one filled level for every 20 anions, which in oxides usually puts it 0.2 to 0.7 eV under the highest, and with nitrogen can put it further. Its conduction edge passes over up to as many empty levels that are spread over fewer than ten atoms.", "run_times": ["r²SCAN and HSE06 on the channel in our DFT code, 2 runs (3 to 12 atoms): 8 to 30 s each on 16 vCPUs (AMD EPYC, Intel Xeon).", "melt, quench and vibrations of the glass with PET-MAD, 6 runs (103 atoms): 1,745 to 2,161 s each on 4 vCPUs (AMD EPYC).", "r²SCAN relaxation of the glass in our DFT code, 6 runs (103 atoms): 133 to 695 s each on 16 vCPUs (AMD EPYC, Intel Xeon).", "levels of the glass in our DFT code, once with HSE06 and twice with dielectric-dependent PBE0, 6 runs (103 atoms): 471 to 980 s each on 16 vCPUs (AMD EPYC).", "melt and quench of the film with PET-MAD, 16 runs (124 atoms): 748 to 2,413 s each on 4 vCPUs (AMD EPYC, Intel Xeon).", "relaxation of the sheet on the film with PET-MAD and D3, 16 runs (160 atoms): 231 to 644 s each on 4 vCPUs (AMD EPYC, Intel Xeon).", "r²SCAN+rVV10 relaxation of the stack in our DFT code, 15 runs (160 atoms): 90 to 228 s each on 16 vCPUs (AMD EPYC, Intel Xeon).", "r²SCAN+rVV10 relaxation of the stack in our DFT code, with no result as it stopped with an error, 2 runs: 203 s each on 16 vCPUs (Intel Xeon)."]}